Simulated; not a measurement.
{"material": "AuIn₂ on AlGaN₂(000-1)", "family": "contacts to nitride semiconductors", "design": {"semiconductor": "AlGaN2", "face": "(000-1)", "contact": "AuIn2"}, "name": "AuIn₂ on AlGaN₂(000-1)", "semiconductor": "AlGaN2", "semiconductor_face": "(000-1)", "contact": "AuIn2", "contact_structure": "relaxed from COD 9009001", "contact_space_group": "Fm-3m", "spin": "none, so any magnetic order is left out", "terminating_element": null, "segregated_element": null, "method": "Periodic cells of alternating semiconductor and contact, each with two interfaces and its own orientation of the contact, which takes the strain. The learned potential PET-MAD chose each cell's endings and arrangement. Our DFT code then relaxed all but the semiconductor's middle in r²SCAN (PAW, 480 eV). A barrier joins r²SCAN's Fermi level to the bulk's HSE06 band edges through the electrostatic potential in that middle, with spin–orbit coupling in the valence edge. It is the named face's, and the interface energy is the mean of that face's and the opposite one's. The interface energy is against the bulk semiconductor and the strained contact, whose strain energy is the learned potential's, at the chemical potentials given, and against the pure element for any added atoms. A relaxation has settled once its forces are under 0.12 eV/Å and the next step promises under 0.03 eV, or once they are under 0.35 eV/Å and two steps have gained under 0.03 eV.", "check_against_measurements": {"summary": "This method failed its comparison with measurements on such contacts. Against published electron barriers of 13 contacts on GaN and AlN, it was 1.16 eV off (root mean square), though studies of n-type and p-type layers differ by more than that among themselves. Within one study, the difference between two contacts was 1.00 eV off, which is worse than the 0.42 eV of predicting none. AlGaN₂, BN, most compounds and interface energies are unchecked. That comparison came before the search was made to favour stoichiometric faces, and a rerun of most of its cases was still worse than predicting none. The calculated gaps of GaN and AlN are 3.15 and 5.61 eV, against a measured 3.43 (Liu et al., MRS Proceedings) and 6.02 (Physical Review B 82, 075208, 2010). So these values are this method's, and aren't known to be a real contact's.", "properties": {}}, "notes": ["on this polar face the barrier is rough, as the potential's slope in the semiconductor's middle is followed in a straight line to the face", "every interface is clean and at 0 K; the search lets the outer 3 to 4 Å of each crystal mix, which for a reactive metal can take up most or all of the contact, as that may be only 11 Å thick", "the search is short and can miss the lowest arrangement, and the barriers have no image lowering or band bending", "the k-mesh is shifted to leave out the zone's centre, so states at a band's very edge aren't sampled; a negative barrier means that the Fermi level lies in the band, and its size is rough", "VASP supplied the band edges' small steps from the k-mesh to the true extrema, and the spin–orbit shift", "AlGaN₂ is an ordered crystal, which stands for the alloy with equal parts", "the search could add or remove outer atoms, so the element that meets the contact needn't be the one that usually ends this face"], "caution": "Some of these results are doubtful; see the notes after them.", "electron_barrier_eV": 2.93, "hole_barrier_eV": 1.25, "hse06_band_gap_eV": 4.18, "interface_energy_J_per_m2": 1.09, "values_are": "means over the cells", "cells_without_a_result": 0, "barrier_standard_error_eV": 0.19, "barrier_standard_error_is": "from the 0.27 eV by which such a contact's cells usually scatter", "chemical_potentials_against_the_elements_eV": {"Al": -1.51, "Ga": -1.51, "N": -0.76, "Au": -0.47, "In": -0.23}, "cells": [{"contact_face": "(111)", "contact_strains_percent": [3.4, 3.4], "area_angstrom2": 60.0, "formula": "Al35Au11Ga28In22N63", "electron_barrier_eV": 2.93, "hole_barrier_eV": 1.25, "interface_energy_J_per_m2": 1.1, "rough_electron_barrier_at_the_opposite_face_eV": 1.15, "k_mesh": [4, 4, 1], "largest_force_eV_per_angstrom": 0.095, "relaxation_settled": true, "thickest_mixed_layer_angstrom": 0.0, "contact_atoms": 33, "contact_atoms_over_3.6_angstrom_from_the_semiconductors": 21, "structure_from_the_learned_potential": {"lattice_angstrom": [[6.291, 5.448, 0.0], [-7.864, 2.724, 0.0], [-3.511, -1.119, 36.452]], "species": ["In", "In", "In", "Au", "Au", "Au", "In", "In", "Al", "Al", "Al", "Al", "N", "N", "N", "N", "N", "N", "Al", "N", "Al", "Al", "Ga", "Ga", "N", "Ga", "Ga", "N", "N", "Ga", "N", "N", "N", "N", "Ga", "Ga", "Al", "Al", "Al", "Al", "Al", "Al", "Al", "N", "N", "N", "N", "N", "N", "N", "Ga", "Ga", "Ga", "Ga", "Ga", "Ga", "Ga", "N", "N", "N", "N", "N", "N", "N", "Al", "Al", "Al", "Al", "Al", "Al", "Al", "N", "N", "N", "N", "N", "N", "N", "Ga", "Ga", "Ga", "Ga", "Ga", "Ga", "Ga", "N", "N", "N", "N", "N", "N", "N", "Al", "Al", "Al", "Al", "Al", "Al", "Al", "N", "N", "N", "N", "N", "N", "N", "Ga", "Ga", "Ga", "Ga", "Ga", "Ga", "Ga", "N", "N", "N", "N", "N", "N", "N", "Al", "Al", "Al", "Al", "Al", "Al", "Al", "N", "N", "N", "N", "N", "N", "N", "Au", "In", "Au", "In", "In", "In", "In", "In", "In", "In", "Au", "Au", "Au", "In", "In", "In", "In", "In", "In", "Au", "Au", "Au", "In", "In", "In"], "cartesian_positions_angstrom": [[0.758, 2.732, -13.91], [2.24, 7.297, -13.923], [3.987, 4.086, -13.806], [0.361, 5.395, -13.142], [4.618, 6.521, -12.607], [-4.787, 4.448, -12.6], [-2.0, 3.962, -13.129], [-0.73, 7.954, -13.173], [0.002, 5.439, -10.593], [3.196, 5.511, -10.449], [-4.737, 2.805, -10.482], [1.641, 2.683, -10.497], [-1.602, 6.32, -10.01], [-3.125, 3.596, -9.848], [1.574, 6.391, -10.033], [3.159, 3.683, -9.942], [0.045, 3.612, -10.005], [-1.562, 0.908, -9.764], [-3.194, 5.375, -10.508], [-6.325, 3.622, -9.845], [-1.56, 2.685, -10.425], [-1.608, 8.179, -10.416], [1.565, 6.366, -7.959], [3.148, 3.642, -7.919], [-3.149, 5.452, -7.293], [0.017, 3.629, -7.958], [-6.299, 3.627, -7.877], [-1.549, 2.741, -7.268], [-1.569, 8.138, -7.269], [-1.569, 0.907, -7.818], [0.0, 5.445, -7.329], [-4.719, 2.714, -7.28], [3.119, 5.451, -7.282], [1.579, 2.73, -7.291], [-3.14, 3.622, -7.883], [-1.581, 6.338, -7.96], [-4.718, 2.718, -5.367], [-3.144, 5.45, -5.374], [-1.562, 2.732, -5.36], [0.001, 5.447, -5.392], [0.004, -0.014, -5.362], [1.575, 2.728, -5.372], [3.134, 5.448, -5.366], [-6.292, 3.632, -4.825], [3.147, 3.632, -4.824], [-3.146, 3.631, -4.825], [-1.57, 6.345, -4.823], [-1.574, 0.905, -4.828], [0.007, 3.637, -4.822], [1.565, 6.353, -4.822], [-6.291, 3.632, -2.846], [3.145, 3.632, -2.846], [-3.145, 3.632, -2.846], [-1.573, 6.356, -2.846], [-1.573, 0.908, -2.846], [0.0, 3.632, -2.846], [1.573, 6.356, -2.846], [-4.718, 2.724, -2.178], [-3.145, 5.448, -2.178], [-1.573, 2.724, -2.178], [0.0, 5.448, -2.178], [0.0, 0.0, -2.178], [1.573, 2.724, -2.178], [3.145, 5.448, -2.178], [-4.718, 2.724, -0.286], [-3.145, 5.448, -0.286], [-1.573, 2.724, -0.286], [0.0, 5.448, -0.286], [0.0, 0.0, -0.286], [1.573, 2.724, -0.286], [3.145, 5.448, -0.286], [-6.291, 3.632, 0.286], [3.145, 3.632, 0.286], [-3.145, 3.632, 0.286], [-1.573, 6.356, 0.286], [-1.573, 0.908, 0.286], [0.0, 3.632, 0.286], [1.573, 6.356, 0.286], [-6.291, 3.632, 2.252], [3.145, 3.632, 2.252], [-3.145, 3.632, 2.252], [-1.573, 6.356, 2.252], [-1.573, 0.908, 2.252], [0.0, 3.632, 2.252], [1.573, 6.356, 2.252], [-4.718, 2.724, 2.919], [-3.145, 5.448, 2.919], [-1.573, 2.724, 2.919], [0.0, 5.448, 2.919], [0.0, 0.0, 2.919], [1.573, 2.724, 2.919], [3.145, 5.448, 2.919], [-4.717, 2.724, 4.815], [-3.144, 5.448, 4.815], [-1.571, 2.724, 4.812], [0.001, 5.448, 4.815], [0.001, 0.001, 4.815], [1.574, 2.724, 4.815], [3.147, 5.449, 4.814], [-6.291, 3.631, 5.386], [3.146, 3.633, 5.385], [-3.144, 3.63, 5.386], [-1.572, 6.356, 5.386], [-1.573, 0.911, 5.39], [-0.002, 3.63, 5.389], [1.573, 6.355, 5.386], [-3.143, 3.63, 7.349], [1.575, 6.354, 7.35], [-0.002, 3.629, 7.354], [-1.571, 6.356, 7.35], [-1.574, 0.916, 7.355], [3.146, 3.637, 7.35], [-6.292, 3.632, 7.35], [-3.146, 5.446, 7.999], [6.285, 5.45, 8.007], [-4.716, 2.723, 8.004], [0.002, 5.445, 8.009], [1.574, 2.725, 8.005], [3.148, 5.453, 8.014], [-1.575, 2.73, 8.037], [-3.146, 5.451, 9.889], [6.287, 5.451, 9.903], [0.007, 5.44, 9.904], [-4.726, 2.721, 9.896], [1.589, 2.717, 9.9], [3.151, 5.452, 9.914], [-1.575, 2.736, 9.944], [-6.298, 3.626, 10.431], [3.155, 3.636, 10.437], [-1.569, 6.344, 10.438], [1.571, 6.356, 10.46], [-1.574, 0.919, 10.495], [0.015, 3.627, 10.487], [-3.162, 3.645, 10.49], [-6.376, 3.433, 12.669], [-1.629, 6.364, 12.639], [3.224, 3.856, 12.679], [1.579, 6.391, 12.678], [0.393, 3.433, 12.656], [-3.554, 3.845, 12.663], [-1.523, 0.929, 12.741], [-1.564, 3.764, 14.966], [3.138, 4.574, 15.235], [-6.312, 2.913, 15.261], [-4.157, 4.633, 16.196], [0.518, 5.572, 16.048], [-1.11, 1.034, 16.056], [0.999, 2.857, 16.862], [-2.067, 6.462, 16.753], [-3.673, 1.914, 16.737], [-4.137, 4.652, 18.965], [0.648, 5.543, 18.883], [-0.925, 0.991, 18.88], [1.05, 2.856, 19.742], [-1.93, 6.466, 19.58], [-3.531, 1.872, 19.578], [-1.619, 3.777, 20.534], [3.245, 4.603, 20.456], [-6.173, 2.863, 20.494]]}, "structure_relaxed_in_r2scan": {"lattice_angstrom": [[6.291, 5.448, 0.0], [-7.864, 2.724, 0.0], [-3.791, -0.824, 36.462]], "species": ["In", "In", "In", "Au", "Au", "Au", "In", "In", "Al", "Al", "Al", "Al", "N", "N", "N", "N", "N", "N", "Al", "N", "Al", "Al", "Ga", "Ga", "N", "Ga", "Ga", "N", "N", "Ga", "N", "N", "N", "N", "Ga", "Ga", "Al", "Al", "Al", "Al", "Al", "Al", "Al", "N", "N", "N", "N", "N", "N", "N", "Ga", "Ga", "Ga", "Ga", "Ga", "Ga", "Ga", "N", "N", "N", "N", "N", "N", "N", "Al", "Al", "Al", "Al", "Al", "Al", "Al", "N", "N", "N", "N", "N", "N", "N", "Ga", "Ga", "Ga", "Ga", "Ga", "Ga", "Ga", "N", "N", "N", "N", "N", "N", "N", "Al", "Al", "Al", "Al", "Al", "Al", "Al", "N", "N", "N", "N", "N", "N", "N", "Ga", "Ga", "Ga", "Ga", "Ga", "Ga", "Ga", "N", "N", "N", "N", "N", "N", "N", "Al", "Al", "Al", "Al", "Al", "Al", "Al", "N", "N", "N", "N", "N", "N", "N", "Au", "In", "Au", "In", "In", "In", "In", "In", "In", "In", "Au", "Au", "Au", "In", "In", "In", "In", "In", "In", "Au", "Au", "Au", "In", "In", "In"], "cartesian_positions_angstrom": [[0.641, 2.734, -13.996], [2.173, 7.236, -14.05], [4.097, 4.084, -13.876], [0.32, 5.392, -13.108], [4.554, 6.534, -12.635], [-4.845, 4.491, -12.595], [-2.056, 3.977, -13.049], [-0.705, 8.019, -13.078], [-0.015, 5.442, -10.598], [3.194, 5.516, -10.501], [-4.752, 2.812, -10.486], [1.643, 2.687, -10.524], [-1.604, 6.326, -9.969], [-3.14, 3.603, -9.851], [1.568, 6.396, -10.014], [3.161, 3.688, -9.938], [0.04, 3.613, -9.993], [-1.56, 0.906, -9.776], [-3.189, 5.383, -10.538], [-6.323, 3.635, -9.823], [-1.572, 2.686, -10.463], [-1.596, 8.181, -10.425], [1.567, 6.369, -7.986], [3.149, 3.651, -7.949], [-3.153, 5.454, -7.282], [0.017, 3.628, -7.984], [-6.3, 3.633, -7.884], [-1.55, 2.743, -7.264], [-1.572, 8.143, -7.253], [-1.572, 0.908, -7.849], [0.002, 5.446, -7.324], [-4.72, 2.713, -7.269], [3.117, 5.457, -7.272], [1.579, 2.739, -7.28], [-3.144, 3.626, -7.904], [-1.584, 6.341, -7.971], [-4.718, 2.718, -5.373], [-3.147, 5.452, -5.381], [-1.564, 2.734, -5.37], [0.0, 5.447, -5.403], [0.001, -0.012, -5.364], [1.574, 2.732, -5.38], [3.132, 5.45, -5.374], [-6.291, 3.635, -4.814], [3.147, 3.634, -4.811], [-3.146, 3.633, -4.814], [-1.57, 6.346, -4.812], [-1.576, 0.909, -4.816], [0.005, 3.639, -4.812], [1.564, 6.355, -4.811], [-6.291, 3.632, -2.846], [3.145, 3.632, -2.846], [-3.145, 3.632, -2.846], [-1.573, 6.356, -2.846], [-1.573, 0.908, -2.846], [0.0, 3.632, -2.846], [1.573, 6.356, -2.846], [-4.718, 2.724, -2.178], [-3.145, 5.448, -2.178], [-1.573, 2.724, -2.178], [0.0, 5.448, -2.178], [0.0, 0.0, -2.178], [1.573, 2.724, -2.178], [3.145, 5.448, -2.178], [-4.718, 2.724, -0.286], [-3.145, 5.448, -0.286], [-1.573, 2.724, -0.286], [0.0, 5.448, -0.286], [0.0, 0.0, -0.286], [1.573, 2.724, -0.286], [3.145, 5.448, -0.286], [-6.291, 3.632, 0.286], [3.145, 3.632, 0.286], [-3.145, 3.632, 0.286], [-1.573, 6.356, 0.286], [-1.573, 0.908, 0.286], [0.0, 3.632, 0.286], [1.573, 6.356, 0.286], [-6.291, 3.632, 2.252], [3.145, 3.632, 2.252], [-3.145, 3.632, 2.252], [-1.573, 6.356, 2.252], [-1.573, 0.908, 2.252], [0.0, 3.632, 2.252], [1.573, 6.356, 2.252], [-4.718, 2.724, 2.919], [-3.145, 5.448, 2.919], [-1.573, 2.724, 2.919], [0.0, 5.448, 2.919], [0.0, 0.0, 2.919], [1.573, 2.724, 2.919], [3.145, 5.448, 2.919], [-4.714, 2.724, 4.821], [-3.14, 5.45, 4.822], [-1.568, 2.725, 4.819], [0.004, 5.448, 4.822], [0.004, 0.002, 4.822], [1.577, 2.725, 4.823], [3.151, 5.45, 4.821], [-6.285, 3.633, 5.381], [3.151, 3.636, 5.38], [-3.139, 3.632, 5.379], [-1.567, 6.358, 5.38], [-1.568, 0.912, 5.383], [0.003, 3.632, 5.383], [1.578, 6.356, 5.38], [-3.132, 3.63, 7.351], [1.586, 6.356, 7.352], [0.007, 3.631, 7.358], [-1.562, 6.358, 7.354], [-1.564, 0.92, 7.358], [3.157, 3.64, 7.353], [-6.282, 3.632, 7.356], [-3.135, 5.446, 7.987], [6.293, 5.45, 7.997], [-4.704, 2.724, 7.996], [0.014, 5.448, 8.0], [1.585, 2.727, 7.99], [3.16, 5.457, 8.006], [-1.564, 2.732, 8.029], [-3.135, 5.45, 9.888], [6.302, 5.454, 9.904], [0.02, 5.442, 9.903], [-4.712, 2.726, 9.9], [1.603, 2.716, 9.894], [3.167, 5.454, 9.916], [-1.56, 2.739, 9.948], [-6.282, 3.627, 10.404], [3.17, 3.637, 10.408], [-1.557, 6.346, 10.424], [1.588, 6.358, 10.457], [-1.556, 0.924, 10.492], [0.034, 3.629, 10.472], [-3.146, 3.647, 10.482], [-6.357, 3.403, 12.647], [-1.649, 6.337, 12.624], [3.258, 3.876, 12.645], [1.612, 6.364, 12.675], [0.439, 3.453, 12.653], [-3.54, 3.795, 12.682], [-1.455, 0.926, 12.749], [-1.542, 3.714, 14.973], [3.196, 4.524, 15.233], [-6.274, 2.805, 15.238], [-4.118, 4.53, 16.056], [0.6, 5.481, 15.982], [-1.049, 0.968, 15.94], [1.015, 2.792, 16.841], [-2.018, 6.384, 16.746], [-3.628, 1.832, 16.774], [-4.258, 4.694, 18.829], [0.493, 5.57, 18.839], [-1.058, 1.044, 18.772], [0.895, 2.878, 19.689], [-2.084, 6.548, 19.525], [-3.667, 1.85, 19.583], [-1.778, 3.823, 20.538], [3.116, 4.55, 20.532], [-6.246, 2.892, 20.529]]}}, {"contact_face": "(111)", "contact_strains_percent": [3.4, 3.4], "area_angstrom2": 60.0, "formula": "Al35Au11Ga28In22N63", "electron_barrier_eV": 2.94, "hole_barrier_eV": 1.25, "interface_energy_J_per_m2": 1.08, "rough_electron_barrier_at_the_opposite_face_eV": 1.24, "k_mesh": [4, 4, 1], "largest_force_eV_per_angstrom": 0.089, "relaxation_settled": true, "thickest_mixed_layer_angstrom": 0.0, "contact_atoms": 33, "contact_atoms_over_3.6_angstrom_from_the_semiconductors": 20, "structure_from_the_learned_potential": {"lattice_angstrom": [[6.291, 5.448, 0.0], [-7.864, 2.724, 0.0], [4.182, 2.68, 36.316]], "species": ["In", "In", "In", "Au", "Au", "Au", "In", "In", "Al", "Al", "Al", "Al", "N", "N", "N", "N", "N", "Al", "N", "N", "Al", "Al", "Ga", "Ga", "N", "Ga", "Ga", "N", "N", "Ga", "N", "N", "N", "N", "Ga", "Ga", "Al", "Al", "Al", "Al", "Al", "Al", "Al", "N", "N", "N", "N", "N", "N", "N", "Ga", "Ga", "Ga", "Ga", "Ga", "Ga", "Ga", "N", "N", "N", "N", "N", "N", "N", "Al", "Al", "Al", "Al", "Al", "Al", "Al", "N", "N", "N", "N", "N", "N", "N", "Ga", "Ga", "Ga", "Ga", "Ga", "Ga", "Ga", "N", "N", "N", "N", "N", "N", "N", "Al", "Al", "Al", "Al", "Al", "Al", "Al", "N", "N", "N", "N", "N", "N", "N", "Ga", "Ga", "Ga", "Ga", "Ga", "Ga", "Ga", "N", "N", "N", "N", "N", "N", "N", "Al", "Al", "Al", "Al", "Al", "Al", "Al", "N", "N", "N", "N", "N", "N", "N", "Au", "In", "Au", "In", "In", "In", "In", "In", "In", "In", "Au", "Au", "Au", "In", "In", "In", "In", "In", "In", "Au", "Au", "Au", "In", "In", "In"], "cartesian_positions_angstrom": [[1.668, 5.528, -13.828], [-2.413, 4.775, -13.788], [0.636, 0.014, -13.809], [-4.526, 2.765, -13.184], [-0.11, 3.76, -12.596], [4.522, 4.48, -12.683], [2.397, 2.626, -13.183], [-1.937, 1.743, -13.29], [-4.7, 2.727, -10.608], [0.021, 5.356, -10.448], [3.218, 5.403, -10.5], [-0.063, -0.043, -10.522], [3.107, 3.61, -9.86], [-3.139, 3.678, -10.004], [1.602, 6.329, -10.045], [-1.533, 6.328, -9.943], [-6.322, 3.601, -10.019], [-3.164, 5.526, -10.516], [0.008, 3.629, -9.686], [-1.565, 0.955, -9.904], [1.504, 2.738, -10.371], [-1.514, 2.793, -10.402], [1.584, 6.353, -7.975], [-1.561, 6.35, -7.925], [-3.135, 5.449, -7.294], [-6.299, 3.614, -7.961], [-1.573, 0.919, -7.903], [1.586, 2.687, -7.258], [-1.607, 2.726, -7.262], [0.002, 3.632, -7.771], [-4.717, 2.72, -7.337], [3.141, 5.452, -7.297], [0.017, 5.479, -7.268], [-1.575, 8.168, -7.302], [3.139, 3.625, -7.884], [-3.152, 3.648, -7.96], [-4.717, 2.723, -5.396], [-3.14, 5.447, -5.375], [-1.589, 2.724, -5.357], [0.009, 5.464, -5.36], [0.002, -0.001, -5.378], [1.582, 2.708, -5.354], [3.145, 5.451, -5.376], [-6.288, 3.619, -4.822], [3.149, 3.633, -4.826], [-3.157, 3.634, -4.822], [-1.573, 6.357, -4.823], [-1.571, 0.905, -4.824], [-0.0, 3.633, -4.831], [1.58, 6.363, -4.822], [-6.291, 3.632, -2.846], [3.145, 3.632, -2.846], [-3.145, 3.632, -2.846], [-1.573, 6.356, -2.846], [-1.573, 0.908, -2.846], [0.0, 3.632, -2.846], [1.573, 6.356, -2.846], [-4.718, 2.724, -2.178], [-3.145, 5.448, -2.178], [-1.573, 2.724, -2.178], [0.0, 5.448, -2.178], [0.0, 0.0, -2.178], [1.573, 2.724, -2.178], [3.145, 5.448, -2.178], [-4.718, 2.724, -0.286], [-3.145, 5.448, -0.286], [-1.573, 2.724, -0.286], [0.0, 5.448, -0.286], [0.0, 0.0, -0.286], [1.573, 2.724, -0.286], [3.145, 5.448, -0.286], [-6.291, 3.632, 0.286], [3.145, 3.632, 0.286], [-3.145, 3.632, 0.286], [-1.573, 6.356, 0.286], [-1.573, 0.908, 0.286], [0.0, 3.632, 0.286], [1.573, 6.356, 0.286], [-6.291, 3.632, 2.252], [3.145, 3.632, 2.252], [-3.145, 3.632, 2.252], [-1.573, 6.356, 2.252], [-1.573, 0.908, 2.252], [0.0, 3.632, 2.252], [1.573, 6.356, 2.252], [-4.718, 2.724, 2.919], [-3.145, 5.448, 2.919], [-1.573, 2.724, 2.919], [0.0, 5.448, 2.919], [0.0, 0.0, 2.919], [1.573, 2.724, 2.919], [3.145, 5.448, 2.919], [-4.717, 2.724, 4.815], [-3.144, 5.449, 4.813], [-1.571, 2.724, 4.814], [0.001, 5.449, 4.814], [0.001, 0.0, 4.815], [1.574, 2.724, 4.815], [3.146, 5.448, 4.816], [-6.29, 3.631, 5.386], [3.147, 3.631, 5.386], [-3.145, 3.633, 5.386], [-1.572, 6.355, 5.39], [-1.572, 0.908, 5.386], [0.001, 3.633, 5.386], [1.57, 6.355, 5.389], [0.0, 3.635, 7.349], [-3.144, 3.636, 7.348], [3.149, 3.632, 7.349], [-1.571, 6.357, 7.355], [-1.573, 0.908, 7.35], [-6.289, 3.631, 7.351], [1.567, 6.354, 7.356], [3.142, 5.447, 8.001], [-1.574, 2.728, 8.004], [-4.713, 2.725, 8.008], [1.573, 2.726, 8.002], [-1.572, 8.173, 8.011], [-3.142, 5.45, 8.021], [-0.007, 5.445, 8.027], [3.143, 5.448, 9.894], [-1.578, 2.723, 9.896], [1.582, 2.719, 9.894], [-4.713, 2.728, 9.905], [0.003, 0.016, 9.909], [-3.138, 5.455, 9.92], [-0.008, 5.438, 9.93], [-1.584, 0.912, 10.429], [-6.282, 3.631, 10.44], [1.565, 6.348, 10.449], [3.143, 3.635, 10.459], [-3.136, 3.64, 10.482], [0.0, 3.614, 10.477], [-1.569, 6.372, 10.5], [-1.775, 0.857, 12.664], [1.565, 6.424, 12.649], [-6.038, 3.66, 12.682], [3.142, 3.655, 12.677], [0.013, 3.136, 12.633], [-3.086, 3.617, 12.727], [-1.611, 6.75, 12.688], [4.161, 5.979, 15.262], [-0.539, 5.03, 14.967], [-5.398, 4.079, 15.231], [-2.713, 3.28, 16.015], [-1.121, 7.668, 16.151], [2.031, 4.128, 16.045], [-3.242, 5.929, 16.768], [-0.085, 2.345, 16.809], [1.521, 6.834, 16.8], [-2.679, 3.231, 18.848], [-1.134, 7.834, 18.936], [2.082, 4.188, 18.872], [-3.208, 5.907, 19.629], [-0.118, 2.364, 19.64], [1.589, 6.956, 19.649], [4.154, 5.856, 20.678], [-0.517, 5.137, 20.313], [-5.414, 4.241, 20.567]]}, "structure_relaxed_in_r2scan": {"lattice_angstrom": [[6.291, 5.448, 0.0], [-7.864, 2.724, 0.0], [4.253, 2.431, 36.43]], "species": ["In", "In", "In", "Au", "Au", "Au", "In", "In", "Al", "Al", "Al", "Al", "N", "N", "N", "N", "N", "Al", "N", "N", "Al", "Al", "Ga", "Ga", "N", "Ga", "Ga", "N", "N", "Ga", "N", "N", "N", "N", "Ga", "Ga", "Al", "Al", "Al", "Al", "Al", "Al", "Al", "N", "N", "N", "N", "N", "N", "N", "Ga", "Ga", "Ga", "Ga", "Ga", "Ga", "Ga", "N", "N", "N", "N", "N", "N", "N", "Al", "Al", "Al", "Al", "Al", "Al", "Al", "N", "N", "N", "N", "N", "N", "N", "Ga", "Ga", "Ga", "Ga", "Ga", "Ga", "Ga", "N", "N", "N", "N", "N", "N", "N", "Al", "Al", "Al", "Al", "Al", "Al", "Al", "N", "N", "N", "N", "N", "N", "N", "Ga", "Ga", "Ga", "Ga", "Ga", "Ga", "Ga", "N", "N", "N", "N", "N", "N", "N", "Al", "Al", "Al", "Al", "Al", "Al", "Al", "N", "N", "N", "N", "N", "N", "N", "Au", "In", "Au", "In", "In", "In", "In", "In", "In", "In", "Au", "Au", "Au", "In", "In", "In", "In", "In", "In", "Au", "Au", "Au", "In", "In", "In"], "cartesian_positions_angstrom": [[1.665, 5.515, -14.003], [-2.434, 4.819, -13.972], [0.531, 0.3, -14.055], [-4.636, 2.775, -13.207], [-0.154, 3.807, -12.671], [4.602, 4.494, -12.656], [2.438, 2.677, -13.12], [-2.078, 1.76, -13.094], [-4.699, 2.725, -10.647], [0.02, 5.345, -10.504], [3.234, 5.404, -10.513], [-0.078, -0.056, -10.509], [3.114, 3.61, -9.858], [-3.142, 3.683, -9.987], [1.606, 6.322, -10.035], [-1.521, 6.321, -9.919], [-6.33, 3.587, -9.998], [-3.151, 5.536, -10.538], [0.016, 3.621, -9.71], [-1.563, 0.95, -9.865], [1.515, 2.725, -10.397], [-1.515, 2.789, -10.421], [1.586, 6.346, -8.009], [-1.551, 6.34, -7.939], [-3.133, 5.445, -7.284], [-6.299, 3.606, -7.982], [-1.571, 0.919, -7.906], [1.588, 2.68, -7.25], [-1.604, 2.731, -7.25], [0.007, 3.628, -7.807], [-4.714, 2.714, -7.333], [3.139, 5.448, -7.284], [0.027, 5.471, -7.258], [-1.57, 8.161, -7.285], [3.14, 3.621, -7.904], [-3.149, 3.647, -7.985], [-4.716, 2.719, -5.409], [-3.14, 5.444, -5.382], [-1.587, 2.724, -5.363], [0.012, 5.46, -5.367], [0.004, -0.005, -5.382], [1.581, 2.704, -5.362], [3.142, 5.448, -5.382], [-6.286, 3.616, -4.811], [3.149, 3.631, -4.814], [-3.156, 3.632, -4.811], [-1.571, 6.353, -4.811], [-1.571, 0.904, -4.814], [0.002, 3.63, -4.816], [1.581, 6.362, -4.81], [-6.291, 3.632, -2.846], [3.145, 3.632, -2.846], [-3.145, 3.632, -2.846], [-1.573, 6.356, -2.846], [-1.573, 0.908, -2.846], [0.0, 3.632, -2.846], [1.573, 6.356, -2.846], [-4.718, 2.724, -2.178], [-3.145, 5.448, -2.178], [-1.573, 2.724, -2.178], [0.0, 5.448, -2.178], [0.0, 0.0, -2.178], [1.573, 2.724, -2.178], [3.145, 5.448, -2.178], [-4.718, 2.724, -0.286], [-3.145, 5.448, -0.286], [-1.573, 2.724, -0.286], [0.0, 5.448, -0.286], [0.0, 0.0, -0.286], [1.573, 2.724, -0.286], [3.145, 5.448, -0.286], [-6.291, 3.632, 0.286], [3.145, 3.632, 0.286], [-3.145, 3.632, 0.286], [-1.573, 6.356, 0.286], [-1.573, 0.908, 0.286], [0.0, 3.632, 0.286], [1.573, 6.356, 0.286], [-6.291, 3.632, 2.252], [3.145, 3.632, 2.252], [-3.145, 3.632, 2.252], [-1.573, 6.356, 2.252], [-1.573, 0.908, 2.252], [0.0, 3.632, 2.252], [1.573, 6.356, 2.252], [-4.718, 2.724, 2.919], [-3.145, 5.448, 2.919], [-1.573, 2.724, 2.919], [0.0, 5.448, 2.919], [0.0, 0.0, 2.919], [1.573, 2.724, 2.919], [3.145, 5.448, 2.919], [-4.718, 2.726, 4.822], [-3.143, 5.451, 4.819], [-1.571, 2.727, 4.821], [0.001, 5.451, 4.82], [0.001, 0.003, 4.822], [1.575, 2.726, 4.822], [3.146, 5.451, 4.823], [-6.29, 3.634, 5.382], [3.149, 3.633, 5.38], [-3.144, 3.637, 5.38], [-1.571, 6.358, 5.384], [-1.571, 0.912, 5.38], [0.002, 3.636, 5.381], [1.572, 6.358, 5.384], [0.001, 3.641, 7.353], [-3.142, 3.642, 7.352], [3.152, 3.635, 7.352], [-1.569, 6.361, 7.358], [-1.571, 0.914, 7.354], [-6.287, 3.635, 7.356], [1.569, 6.36, 7.361], [3.145, 5.45, 7.989], [-1.571, 2.733, 7.996], [-4.708, 2.731, 7.999], [1.576, 2.732, 7.992], [-1.571, 8.177, 7.999], [-3.139, 5.455, 8.017], [-0.005, 5.45, 8.021], [3.146, 5.456, 9.891], [-1.577, 2.726, 9.9], [1.581, 2.722, 9.893], [-4.713, 2.733, 9.908], [0.005, 0.022, 9.909], [-3.136, 5.46, 9.926], [-0.004, 5.446, 9.935], [-1.58, 0.917, 10.409], [-6.281, 3.636, 10.413], [1.571, 6.357, 10.434], [3.143, 3.641, 10.45], [-3.132, 3.642, 10.479], [0.003, 3.619, 10.471], [-1.565, 6.381, 10.497], [-1.805, 0.875, 12.646], [1.595, 6.403, 12.643], [-6.027, 3.645, 12.658], [3.143, 3.692, 12.67], [0.005, 3.119, 12.633], [-3.128, 3.727, 12.731], [-1.609, 6.738, 12.699], [4.142, 6.058, 15.262], [-0.571, 5.034, 15.006], [-5.398, 4.162, 15.21], [-2.757, 3.355, 15.97], [-1.129, 7.799, 15.996], [2.023, 4.208, 16.006], [-3.243, 6.018, 16.746], [-0.106, 2.426, 16.811], [1.496, 6.895, 16.8], [-2.699, 3.161, 18.792], [-1.115, 7.722, 18.813], [2.057, 4.06, 18.802], [-3.202, 5.861, 19.559], [-0.146, 2.212, 19.588], [1.579, 6.841, 19.624], [4.149, 5.762, 20.754], [-0.498, 5.041, 20.425], [-5.439, 4.162, 20.672]]}}], "notes_on_the_results": {"known_limit": "This design's search didn't favour stoichiometric faces. ", "notes": ["the chemical potentials given are in the middle of the range that the two crystals allow; the search could add or remove atoms at those, as if from a reservoir, and the interface energy includes what that gained; had the two crystals been their only source, with pure elements left over, the same cells would give about 3.2 J/m², or less if those elements reacted in turn"]}, "run_times": ["structure search with the learned potential PET-MAD, 2 runs (159 atoms): 786 to 832 s each on 16 vCPUs (AMD EPYC).", "r²SCAN relaxation in our DFT code, 2 runs (159 atoms): 184 to 238 s each on 16 vCPUs (AMD EPYC).", "r²SCAN single point in our DFT code (159 atoms): 722 s on 16 vCPUs (AMD EPYC).", "r²SCAN single point in our DFT code (159 atoms): 205 s on 16 vCPUs (AMD EPYC)."]}